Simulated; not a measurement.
{"formula": "BaRh2Zn3", "space_group": "Cmcm", "property": "relaxed structure and formation energy", "method": {"name": "r²SCAN", "program": "dft", "known_error": "On alloys and other crystals with few anions or none in our tests, it missed measured formation enthalpies by 0.05 eV per atom and volumes by 1.5% on average. Its competing phases and elements may have used any of our builds. Put on one zero, their energies agreed within 0.13 meV per atom in nine of ten, but about one magnetic run in fifty ended in another state."}, "notes": ["A learned potential took the relaxation's first steps, and DFT finished it. No distortion of lower symmetry was looked for, except any that an order of spins or orbitals brings, so the crystal may be unstable against one.", "The hull is built from a list of measured and predicted phases of these elements, in the same method. Most of those were relaxed by a learned potential and then loosely by DFT, which in a few left the potential's cell as it was.", "In our tests the cohesive energies of 22 transition metals missed by 0.4 eV per atom on average, and a compound carries its elements' errors in proportion.", "The states at the Fermi level are averaged over about 0.1 eV.", "A label such as Zn1 counts that element's sites, in the structure's order.", "The formation energy is relative to bcc Ba, fcc Rh and hcp Zn.", "Our list of phases has no other structure of this formula, so none was compared."], "values": {"formation_energy_eV_per_atom": -0.432, "energy_above_hull_meV_per_atom": 0, "cohesive_energy_eV_per_atom": 3.32, "band_gap_eV": 0.0, "states_at_fermi_level_per_eV_per_atom": 0.36, "unenhanced_sommerfeld_coefficient_mJ_per_K2_per_mol_of_atoms": 0.86, "density_g_per_cm3": 7.71, "volume_Å3_per_atom": 19.37, "magnetic_order": "none", "dimensions_of_bonding": 3, "is_polar": false, "nearest_neighbours_Å": {"Rh–Zn": 2.52, "Ba–Zn": 3.19}, "neighbours": {"Ba": "11 Zn (3 at 3.19 to 3.20 and 8 at 3.59 to 3.68 Å), 8 Rh at 3.65 Å and 2 Ba at 3.81 Å", "Rh": "6 Zn (2 at 2.52, 2 at 2.54 and 2 at 2.57 Å), 2 Rh at 2.89 Å and 4 Ba at 3.65 Å", "Zn1": "4 Rh at 2.54 Å, 4 Zn (2 at 2.62 and 2 at 3.07 Å) and 3 Ba (1 at 3.20 and 2 at 3.59 Å)", "Zn2": "4 Rh (2 at 2.52 and 2 at 2.57 Å), 3 Zn (1 at 2.62 and 2 at 3.07 Å) and 4 Ba (1 at 3.19, 2 at 3.60 and 1 at 3.68 Å)"}, "lowest_mixture_of_other_formulas": [{"formula": "Ba3Rh4Zn4", "space_group": "I-43m", "share_of_atoms": 0.386, "formation_energy_eV_per_atom": -0.416, "structure_is_from": "OQMD"}, {"formula": "Rh3Zn4", "space_group": "R-3", "share_of_atoms": 0.307, "formation_energy_eV_per_atom": -0.451, "structure_is_from": "Alexandria"}, {"formula": "BaRhZn3", "space_group": "Imma", "share_of_atoms": 0.307, "formation_energy_eV_per_atom": -0.397, "structure_is_from": "OQMD"}], "energy_above_that_mixture_meV_per_atom": -12}, "structure": {"cell": {"a": 10.286, "b": 7.83, "c": 5.772}, "sites": [["Ba", "4c", 0, 0.1592, 0.25], ["Rh", "8e", 0.303, 0, 0], ["Zn", "4c", 0, 0.5672, 0.25], ["Zn", "8g", 0.2022, 0.7709, 0.25]], "relaxed_in": "r²SCAN", "before_relaxation": {"source": "a calculated one from the Open Quantum Materials Database", "space_group": "Cmcm", "cell": {"a": 10.33, "b": 7.979, "c": 5.816}, "sites": [["Ba", "4c", 0, 0.1612, 0.25], ["Rh", "8e", 0.3003, 0, 0], ["Zn", "4c", 0, 0.5632, 0.25], ["Zn", "8g", 0.2004, 0.7709, 0.25]]}}, "notes_on_the_results": {"notes": ["The relaxed crystal is itself among the listed phases, one from OQMD.", "No lower state came from starting with parallel spins."]}, "run_times": {"relaxation_and_ground_state": ["The learned potential PET-MAD, first guess at the structure, which DFT may not use (12 atoms): 14 s on 4 vCPUs (AMD EPYC).", "r²SCAN single point, 4 runs (12 atoms): from 11 s (144 k-points, light settings) to 23 s (144 k-points, spin-polarised, light settings) on 4 vCPUs (AMD EPYC), summing to 71 s.", "r²SCAN single point (12 atoms, 420 k-points): 11 s on 16 vCPUs (AMD EPYC).", "r²SCAN relaxation (12 atoms, 180 k-points, 4 steps): 7 s on 16 vCPUs (AMD EPYC).", "r²SCAN single point with band energies (12 atoms, 192 k-points, bands at 171 k-points): 22 s on 16 vCPUs (AMD EPYC).", "Together these used 16 vCPU-minutes."]}}